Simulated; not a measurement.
{"formula": "Pd6Cu5Au", "space_group": "Cmmm", "property": "relaxed structure and formation energy", "method": {"name": "r²SCAN", "program": "dft", "known_error": "On alloys and other crystals with few anions or none in our tests, it missed measured formation enthalpies by 0.05 eV per atom and volumes by 1.5% on average. Its competing phases and elements may have used any of our builds. Put on one zero, their energies agreed within 0.13 meV per atom in nine of ten, but about one magnetic run in fifty ended in another state."}, "notes": ["DFT took every step of the relaxation. No distortion of lower symmetry was looked for, except any that an order of spins or orbitals brings, so the crystal may be unstable against one.", "The values with spin–orbit coupling rest on a further run, with no atom moved. All the others leave it out.", "The hull is built from a list of measured and predicted phases of these elements, in the same method. Most of those were relaxed by a learned potential and then loosely by DFT, which in a few left the potential's cell as it was.", "In our tests the cohesive energies of 22 transition metals missed by 0.4 eV per atom on average, and a compound carries its elements' errors in proportion.", "The states at the Fermi level are averaged over about 0.1 eV.", "A label such as Pd1 counts that element's sites, in the structure's order.", "The formation energy is relative to fcc Pd (ferromagnetic in r²SCAN, unlike the real metal; the moments lower that metal by about 10 meV per Pd atom), fcc Cu and fcc Au.", "Our list of phases has no other structure of this formula, so none was compared."], "caution": "Some of these results are doubtful; see the notes after them.", "structure": {"cell": {"a": 4.226, "b": 12.698, "c": 6.179}, "sites": [["Pd", "4k", 0, 0, 0.2322], ["Pd", "8n", 0, 0.3282, 0.2443], ["Cu", "2b", 0.5, 0, 0], ["Cu", "4i", 0, 0.1668, 0], ["Cu", "4j", 0, 0.1636, 0.5], ["Au", "2c", 0.5, 0, 0.5]], "relaxed_in": "r²SCAN", "before_relaxation": {"source": "a calculated one from the Alexandria database", "space_group": "Cmmm", "cell": {"a": 4.293, "b": 12.896, "c": 6.216}, "sites": [["Pd", "4k", 0, 0, 0.233], ["Pd", "8n", 0, 0.3282, 0.2444], ["Cu", "2b", 0.5, 0, 0], ["Cu", "4i", 0, 0.1667, 0], ["Cu", "4j", 0, 0.1636, 0.5], ["Au", "2c", 0.5, 0, 0.5]]}}, "values": {"formation_energy_eV_per_atom": -0.099, "energy_above_hull_meV_per_atom": 23, "cohesive_energy_eV_per_atom": 4.06, "band_gap_eV": 0.0, "states_at_fermi_level_per_eV_per_atom": 0.55, "unenhanced_sommerfeld_coefficient_mJ_per_K2_per_mol_of_atoms": 1.3, "density_g_per_cm3": 11.55, "volume_Å3_per_atom": 13.81, "magnetic_order": "none", "formation_energy_with_spin_orbit_eV_per_atom": -0.101, "band_gap_with_spin_orbit_eV": 0.0, "states_at_fermi_level_with_spin_orbit_per_eV_per_atom": 0.55, "dimensions_of_bonding": 3, "is_polar": false, "nearest_neighbours_Å": {"Pd–Cu": 2.54, "Pd–Au": 2.68}, "neighbours": {"Pd1": "6 Cu (2 at 2.55, 2 at 2.56 and 2 at 2.66 Å), 2 Au at 2.68 Å and 5 Pd (1 at 2.87 and 4 at 3.04 Å)", "Pd2": "7 Cu at 2.54 to 2.65 Å, 1 Au at 2.69 Å and 5 Pd (2 at 2.90, 1 at 3.02 and 2 at 3.04 Å)", "Cu1": "8 Pd (4 at 2.55 and 4 at 2.65 Å), 4 Cu at 2.99 Å and 2 Au at 3.09 Å", "Cu2": "8 Pd (2 at 2.54, 2 at 2.56 and 4 at 2.60 Å) and 4 Cu at 2.99 Å", "Cu3": "8 Pd (2 at 2.62, 4 at 2.64 and 2 at 2.66 Å), 2 Au at 2.96 Å and 4 Cu (2 at 3.05 and 2 at 3.09 Å)", "Au": "8 Pd (4 at 2.68 and 4 at 2.69 Å) and 6 Cu (4 at 2.96 and 2 at 3.09 Å)"}, "lowest_mixture_of_other_formulas": [{"formula": "PdCu", "space_group": "Pm-3m", "share_of_atoms": 0.833, "formation_energy_eV_per_atom": -0.124, "structure_is_from": "the Materials Project"}, {"formula": "PdAu", "space_group": "I4_1/amd", "share_of_atoms": 0.167, "formation_energy_eV_per_atom": -0.111, "structure_is_from": "our own calculations"}], "energy_above_that_mixture_meV_per_atom": 23}, "notes_on_the_results": {"notes": ["Started from a learned potential's guess instead, DFT relaxes the crystal into another form, which isn't clearly lower.", "No lower state came from starting with parallel spins."]}, "run_times": {"relaxation_and_ground_state": ["The learned potential PET-MAD, first guess at the structure, which DFT may not use (12 atoms): 10 s on 4 vCPUs (AMD EPYC).", "r²SCAN single point, 10 runs (12 atoms): from 15 s (192 k-points, light settings) to 66 s (540 k-points) on 4 vCPUs (Intel Xeon), summing to 5.8 min.", "r²SCAN relaxation, 4 runs (12 atoms): from 5 s (120 k-points, 4 steps) to 21 s (240 k-points, 5 steps) on 16 vCPUs, summing to 47 s.", "r²SCAN single point with band energies (12 atoms, 270 k-points, bands at 220 k-points): 29 s on 16 vCPUs (Intel Xeon).", "r²SCAN single point with density of states (12 atoms, 144 k-points, 1,152-point k-mesh for the density of states): 8 s on 16 vCPUs (AMD EPYC).", "r²SCAN+SOC single point with density of states (12 atoms, 144 k-points, 1,152-point k-mesh for the density of states): 81 s on 16 vCPUs (Intel Xeon).", "Together these used 68 vCPU-minutes."]}}